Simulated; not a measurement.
{"formula": "BaPdZn6", "space_group": "P4/mmm", "property": "orbital make-up of the electronic states", "method": {"name": "r²SCAN, with Löwdin's projections of the states", "program": "our DFT code", "known_error": "In our tests on 61 crystals, our DFT code and VASP agreed within 0.05 eV on a centre and 1 point on a share nine times in ten, but another choice of orbitals often changes a share by 10 to 60% of itself, and typically moves a centre by 0.1 eV, or by 0.3 for an early metal's d and 0.7 for a metal's p."}, "notes": ["Our DFT code projects the states on free atoms' orbitals, made orthogonal by Löwdin's method, and our own script averages over energy, so counts and shares are approximate.", "A shell's centre is the mean energy of the middle 80% of its filled states, over all its element's atoms, and its marks are the means around their 10% and 90% points. Its count includes its share of the bonds, so a formally empty shell has one too.", "In our tests against measurement (in arXiv:1505.05245 and arXiv:2007.11150), r²SCAN put the d states of Zn and Cd 1.6 to 3.2 eV too high.", "Energies are from the Fermi level, and states are counted down to −12 eV, or −17 for Ba 5p and Zn 3d. A shell may have gaps between its marks, so its centre is a mean and needn't be a level. Weight in a distant band can pull a mark far out, and the centre too.", "Densities of states are of both spins, and are converged to about 5%, except beside narrow peaks and in dips. Those at the Fermi level are averaged over about 0.1 eV, so beside a steep edge they take in its tail.", "The empty d shell of Ba is projected on for the shares, and not for the counts.", "The d shell of Ba is wide enough to take in part of the neighbours' states, so its weight at the Fermi level can be too high.", "These states are calculated without spin–orbit coupling, which would split Ba 5p."], "caution": "Some of these results are doubtful; see the notes after them.", "values": {"filled_shells": {"Ba 5p": {"electrons_per_atom": 6.0, "centre_eV": -13.52, "lower_mark_eV": -13.7, "upper_mark_eV": -13.2}, "Pd 4d": {"electrons_per_atom": 9.7, "centre_eV": -3.2, "lower_mark_eV": -5.0, "upper_mark_eV": -2.1}, "Zn 3d": {"electrons_per_atom": 10.0, "centre_eV": -7.36, "lower_mark_eV": -7.8, "upper_mark_eV": -6.9}}, "states_at_the_fermi_level_per_eV_per_atom": 0.46, "mean_states_per_eV_per_atom_in_ranges_from_the_fermi_level": {"−1.5 to 0 eV": 0.38, "−0.3 to 0 eV": 0.46, "0 to 0.3 eV": 0.48, "0 to 1.5 eV": 0.44}, "shares_at_the_fermi_level_percent": {"Ba 5d": 26, "Pd 4d": 3, "Zn 3d": 1, "the rest": 69}, "states_at_the_fermi_level_per_eV_per_atom_of_its_element": {"Ba 5d": 0.97, "Pd 4d": 0.13, "Zn 3d": 0.006}}, "structure": {"cell": {"a": 4.437, "c": 8.083}, "sites": [["Ba", "1a", 0, 0, 0], ["Pd", "1b", 0, 0, 0.5], ["Zn", "2h", 0.5, 0.5, 0.1712], ["Zn", "4i", 0, 0.5, 0.3381]], "relaxed_in": "r²SCAN", "starting_structure": "a calculated one from the Alexandria database"}, "ground_state": {"method": "r²SCAN", "program": "our DFT code", "energy_above_hull_meV_per_atom": 131, "magnetic_order": "none"}, "notes_on_the_results": {"notes": ["Within 1.5 eV of the Fermi level the density of states, per eV and atom and averaged over about 0.1 eV, is highest (0.55) at −0.40 eV. Within 1.5 eV of the Fermi level it is lowest (0.24) at −1.35 eV.", "The rest of the states lies in shells that aren't named, such as most elements' outer s, or in no orbital, as between the atoms. At the Fermi level it is so large that the named shells are a poor description. Most metals' empty p shells aren't projected on, so their neighbours' counts and shares take in part of that weight."]}, "run_times": {"this_property": ["Our DFT code, r²SCAN single point with density of states, 2 runs (8 atoms, 320 k-points, 1,800-point k-mesh for the density of states): 12 to 17 s each on 16 vCPUs.", "Of these, the runs added for the analysis of the shells (methods run: r²SCAN) used 4.5 vCPU-minutes.", "Of these, the runs added for the analysis of the Fermi level (methods run: r²SCAN) used 3.2 vCPU-minutes.", "A calculation may also rest on runs that weren't added for it."]}}